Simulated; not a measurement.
{"formula": "C14H12CuN6O2S2", "space_group": "P-1", "property": "band gap", "method": {"name": "HSE06, without phonons or spin–orbit coupling", "program": "dft", "known_error": "In our tests on nine magnetic oxides of copper, HSE06's gap was always wider than the measured one, by 1.4 eV on average."}, "notes": ["The least direct gap is taken within one spin.", "Excitations within a partly filled d shell can absorb light far below this gap.", "Coordinates of k are in the reciprocal axes of the conventional cell.", "The remaining notes are on the crystal's structure and ground state.", "r²SCAN binds monovalent Cu in oxides too weakly against divalent Cu and the metal, by about 0.1 eV for each Cu atom in our test against measurement. So it makes Cu₂O unstable against CuO and Cu, though the real one is stable.", "r²SCAN+rVV10 can choose the wrong magnetic order, or give one to a crystal that really has none."], "caution": "The crystal's structure or ground state is in some doubt; see the notes after the results.", "values": {"band_gap_eV": 2.89, "gap_type": "between opposite spins", "valence_top_at": "zone-boundary point k = (0, 0.5, 0)", "conduction_bottom_at": "zone-boundary point k = (0.5, 0, −0.5)", "least_direct_gap_eV": 2.96, "least_direct_gap_at": "zone-boundary point k = (0.5, 0, −0.5)", "sizes_of_the_largest_moments_within_atomic_spheres_μB": {"Cu": 0.74}}, "structure": {"cell": {"a": 6.513, "b": 7.092, "c": 9.564, "alpha": 98.11, "beta": 92.99, "gamma": 109.02}, "sites": [["Cu", "1a", 0, 0, 0], ["C", "2i", 0.0694, 0.1573, 0.7498], ["C", "2i", 0.1664, 0.9644, 0.2595], ["C", "2i", 0.1733, 0.2585, 0.6458], ["C", "2i", 0.1767, 0.7274, 0.727], ["C", "2i", 0.3927, 0.2548, 0.898], ["C", "2i", 0.3969, 0.3605, 0.6715], ["C", "2i", 0.4918, 0.641, 0.2014], ["O", "2i", 0.2336, 0.0534, 0.1573], ["N", "2i", 0.1786, 0.1571, 0.8731], ["N", "2i", 0.2319, 0.7774, 0.6185], ["N", "2i", 0.2988, 0.9793, 0.3726], ["H", "2i", 0.0821, 0.2598, 0.5479], ["H", "2i", 0.2516, 0.9009, 0.4542], ["H", "2i", 0.3174, 0.562, 0.1782], ["H", "2i", 0.4601, 0.0638, 0.3732], ["H", "2i", 0.4846, 0.4411, 0.5929], ["H", "2i", 0.4719, 0.2474, 0.9986], ["S", "2i", 0.102, 0.6592, 0.8771]], "relaxed_in": "r²SCAN+rVV10", "starting_structure": "a measured one from the Crystallography Open Database"}, "ground_state": {"method": "r²SCAN+rVV10", "program": "dft", "energy_above_hull_meV_per_atom": 207, "band_gap_eV": 1.24, "magnetic_order": "ferromagnetic", "kind_of_order_is_decided_in_this_method": false}, "notes_on_the_results": {"notes": ["The valence top is in the minority spin, and the conduction bottom in the other.", "The remaining notes are on the crystal's structure and ground state.", "Its volume ends 6% smaller than in the measured structure from which it began. The calculation leaves out thermal and zero-point expansion.", "The magnetic order is undecided, since the lowest states are too close to rank with confidence."]}, "run_times": {"this_property": ["HSE06 single point with band energies (37 atoms, 24 k-points, bands at 6 k-points, spin-polarised): 60 s on 16 vCPUs (AMD EPYC)."]}}